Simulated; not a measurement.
{"reaction": "YI → Y + I", "what": "Loss of I from yttrium monoiodide as a radical, in the gas", "about": "Each species is calculated as one uncharged molecule in vacuum, in its lowest form found, whatever its form in a real solid, liquid or vapour. Molecules are chosen to fill series, and some have never been made.", "series": ["Loss of I from MI as a radical, in the gas", "Loss of X from YX as a radical, in the gas", "Loss of I from YIₙ as a radical, in the gas"], "method": {"program": "The DFT code, in Gaussian basis sets, with all electrons and scalar relativity (X2C).", "structures": "Shapes, conformers and spins were searched with the learned potential OrbMol-v2. The lowest few of each spin were then relaxed in PBE0-D3(BJ), which also gave the harmonic vibrations. That used x2c-TZVPPall on C and H, and the energies' basis on other atoms.", "energies": "Single points on those structures, each with a search for lower electronic states, in x2c-TZVPPall (quadruple zeta from K on) with added diffuse functions, and with no counterpoise correction. Open shells are unrestricted, and so is a singlet where that lowers it. Each species has the spin that is lowest in ωB97M-V, which is the main method. ωB97M(2) is a double hybrid. Its second-order term can fail badly for a partly filled d shell, above all in the first row.", "CCSD(T)": "On restricted Hartree–Fock orbitals, in x2c-TZVPPall, plus MP2's change on going to x2c-QZVPPall with added diffuse functions. Hf to Hg instead have cc-pwCVTZ-PP and cc-pwCVQZ-PP, with core potentials. The valence is correlated, with any shells just under it, and the rest is frozen. It isn't extrapolated to a complete basis. Where CCSD(T)'s reference wasn't Hartree–Fock's lowest determinant, both runs of MP2 kept that reference, by maximum overlap. ", "thermal_terms": "An ideal gas at 1 bar, of rigid rotors with PBE0-D3(BJ)'s unscaled harmonic vibrations. The entropy of modes under about 100 cm⁻¹ is damped by Grimme's formula. Only one conformer counts, so entropies and free energies of floppy molecules are rough. All the methods share these terms, and the spin–orbit shift.", "charges_and_bond_orders": "Intrinsic charges and spin populations come from the DFT code's own form of intrinsic atomic orbitals, and bond orders are Wiberg–Mayer indices in similar orbitals.", "spin_orbit_coupling": "Only degenerate radicals' first-order lowering is counted, from their PBE0 orbitals, or for a free atom from the DFT code's built-in PBE atom."}, "check_against_measurements": "This reaction counts as unchecked, as the check had too few cases like it. On 30 measured transition metals' bond enthalpies (nearly all to F, Cl or methyl, and none of them to Zr or Hf), ωB97M-V is off by a mean of 18 kJ/mol (4.8%), and passes the marks that were set beforehand.", "check_of_the_search": "Of 139 random reactions that were searched again, with 2.5 times the effort and other random starts, 0 of 263 species and 2 of 32 saddles came out over 4 kJ/mol lower. The largest fall in a barrier was 41 kJ/mol (13%). The reaction enthalpies moved by a mean of 0.1 kJ/mol (0.04%). That leaves out 1 whose repeat hadn't ended.", "doubts": ["Some of these results are doubtful; see the notes after them."], "products_less_reactants": {"enthalpy_at_298_K_kJ_per_mol": {"ωB97M-V": 342.3, "PBE0-D3(BJ)": 352.0, "r²SCAN-D4": 355.4, "ωB97M(2)": 359.2, "CCSD(T)": 361.0}, "agreement": "The 5 values agree on its sign. They span 19 kJ/mol, or 5% of ωB97M-V's.", "its_parts_kJ_per_mol": {"ωB97M-V electronic energy": 376.9, "spin–orbit shift": -36.2, "PBE0-D3(BJ) zero-point energy": -1.3, "heating to 298 K": 2.8}, "PBE0-D3(BJ)_entropy_at_298_K_J_per_mol_K": 96, "ωB97M-V_Gibbs_energy_at_1_bar_kJ_per_mol": {"298 K": 314, "500 K": 294, "700 K": 273}, "D3(BJ)_dispersion's_part_of_PBE0's_value_kJ_per_mol": 5.8}, "the_broken_bond_in_PBE0-D3(BJ)": {"ligand": "I", "distances_Å": {"Y–I": 2.771}, "bond_order": 1.19, "relaxed_force_constant_N_per_m": 136, "ligand's_intrinsic_charge_e": -0.33, "ligand's_Bader_charge_e": -0.68, "electronic_energy_to_part_the_unrelaxed_fragments_kJ_per_mol": 385, "their_relaxation_afterwards_kJ_per_mol": {"the rest": 0, "the ligand": 0}}, "ceilings_on_the_rate": {"method": "A rough ceiling, as no path was searched: the equilibrium constant, times the rate at which the two products would rejoin if every collision of hard spheres 5 Å across did so, and at most kT/h. A barrier to rejoining, a change of spin or the need to line up makes the real rate lower, perhaps by powers of ten. It's the forward rate alone, in the high-pressure limit, so a small molecule at a reactor's pressure can be far slower, and a surface far faster. The rates aren't checked against measurements, and an error of 10 kJ/mol changes one 8-fold at 300 °C. The methods share their entropies, whose error can be tenfold too, and isn't in the spread.", "200 °C": {"log10_of_the_rate_per_s": {"ωB97M-V": -23.0, "PBE0-D3(BJ)": -24.1, "r²SCAN-D4": -24.5, "ωB97M(2)": -24.9, "CCSD(T)": -25.1}, "spread_across_methods_in_powers_of_ten": 2.1, "in_ωB97M-V": {"set_by": "the products' parting", "ΔH_kJ_per_mol": 344, "log10_of_the_prefactor_of_exp(−ΔH/RT)_per_s": 15.0}}, "300 °C": {"log10_of_the_rate_per_s": {"ωB97M-V": -16.4, "PBE0-D3(BJ)": -17.3, "r²SCAN-D4": -17.6, "ωB97M(2)": -18.0, "CCSD(T)": -18.1}, "spread_across_methods_in_powers_of_ten": 1.7, "in_ωB97M-V": {"set_by": "the products' parting", "ΔH_kJ_per_mol": 345, "log10_of_the_prefactor_of_exp(−ΔH/RT)_per_s": 15.0}}, "400 °C": {"log10_of_the_rate_per_s": {"ωB97M-V": -11.8, "PBE0-D3(BJ)": -12.5, "r²SCAN-D4": -12.8, "ωB97M(2)": -13.1, "CCSD(T)": -13.2}, "spread_across_methods_in_powers_of_ten": 1.5, "in_ωB97M-V": {"set_by": "the products' parting", "ΔH_kJ_per_mol": 346, "log10_of_the_prefactor_of_exp(−ΔH/RT)_per_s": 15.0}}}, "species": [{"species": "YI", "name": "yttrium monoiodide", "formula": "IY", "spin": "singlet", "spins_tried": ["singlet", "triplet"], "electronic_energies_of_other_low_spins_over_this_one_kJ_per_mol": {"triplet": {"ωB97M-V": 58.4, "PBE0-D3(BJ)": 28.2, "r²SCAN-D4": 18.8, "ωB97M(2)": 56.3}}, "starts_relaxed": {"by the learned potential": 18, "by DFT, until clearly higher": 2}, "in_PBE0-D3(BJ)": {"bonds_to_the_centre": [{"ligand": "I", "count": 1, "distances_Å": {"Y–I": 2.771}, "bond_order": 1.19, "relaxed_force_constant_N_per_m": 136, "ligand's_intrinsic_charge_e": -0.33}], "centre's_charge_e": {"intrinsic": 0.33, "Bader": 0.68}, "dipole_moment_D": 3.21, "highest_filled_level_eV": -4.81, "orbital_gap_eV": 2.76, "zero_point_energy_kJ_per_mol": 1.3, "entropy_at_298_K_J_per_mol_K": 263, "strongest_harmonic_infrared_bands_[cm⁻¹,km/mol]": [[210, 19]], "atoms_Å": "Y 0.000 0.000 0.000; I -2.311 0.641 1.388"}}, {"species": "Y", "name": "yttrium atom", "formula": "Y", "spin": "doublet", "⟨S²⟩_in_ωB97M-V": 0.761, "spins_tried": ["doublet", "quartet"], "in_PBE0-D3(BJ)": {"centre's_intrinsic_spin_population": 1.0, "dipole_moment_D": 0.0, "highest_filled_level_eV": -3.98, "orbital_gap_eV": 2.64, "zero_point_energy_kJ_per_mol": 0.0, "entropy_at_298_K_J_per_mol_K": 179, "atoms_Å": "Y 0.000 0.000 0.000"}}, {"species": "I", "name": "iodine atom", "formula": "I", "smiles": "[I]", "spin": "doublet", "⟨S²⟩_in_ωB97M-V": 0.753}], "notes_on_the_results": {"doubts": ["The DFT code warned of Y in CCSD(T) (reference not lowest), so that method's value is less sure."]}, "run_times": ["search over shapes, conformers and spins, with the learned potential OrbMol-v2 (2 atoms): 11 s on 4 vCPUs (AMD EPYC).", "PBE0-D3(BJ) relaxations and vibrations, in the DFT code, 3 runs (1 to 2 atoms): 6 to 357 s each on 4 vCPUs (AMD EPYC).", "single points in four functionals, with PBE0's charges and bond orders, in the DFT code, 4 runs (1 to 2 atoms): 7 to 238 s each on 4 vCPUs (AMD EPYC).", "PBE0 single points without and with spin–orbit coupling, in the DFT code, 3 runs (1 to 2 atoms): 4 to 36 s each on 4 vCPUs (AMD EPYC).", "CCSD(T) in a triple-zeta basis, and MP2 in a quadruple-zeta one, in the DFT code (2 atoms): 15 s on 8 vCPUs (AMD EPYC).", "CCSD(T) in a triple-zeta basis, and MP2 in a quadruple-zeta one, in the DFT code, 3 runs (1 atoms): 5 to 24 s each on 4 vCPUs (AMD EPYC, Intel Xeon).", "PBE0-D3(BJ) single points of the two unrelaxed fragments, in the DFT code (1 atoms): 14 s on 4 vCPUs (AMD EPYC)."]}